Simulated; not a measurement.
{"formula": "CuP2O6", "space_group": "C2/c", "property": "Bader charges", "method": {"name": "r²SCAN, with Bader's analysis of the density", "program": "our DFT code", "known_error": "In our tests on over 100 crystals, our DFT code's and VASP's mean charges of an element differed by 0.01 e in the median, and by about 0.3 e at most, in perchlorates, where our DFT code's match a calculation with all the electrons."}, "notes": ["Sites are numbered by element in the order of the structure's list, and are given only where an element's atoms differ by 0.05 e or more.", "A Bader charge is not an oxidation state: in a salt it's usually smaller, and in an alloy it also counts how the atoms share the space.", "Our own script averages the atoms' charges, and gives any maximum of the density on a bond between two like atoms of a non-metal or metalloid to those atoms.", "The remaining notes are on the crystal's structure and ground state.", "r²SCAN can choose the wrong magnetic order, or give one to a crystal that really has none."], "caution": "The crystal's structure or ground state is in some doubt; see the notes after the results.", "values": {"mean_charges_e": {"Cu": 1.37, "P": 3.89, "O": -1.52}, "charges_of_unlike_sites_e": {"O1": -1.49, "O2": -1.48, "O3": -1.6, "O4": -1.6, "O5": -1.48, "O6": -1.49}, "mean_basin_volumes_Å3": {"Cu": 9.4, "P": 2.9, "O": 15.2}}, "structure": {"cell": {"a": 12.777, "b": 8.054, "c": 9.526, "beta": 118.61}, "sites": [["Cu", "4c", 0.25, 0.25, 0], ["Cu", "4e", 0, 0.5544, 0.25], ["P", "8f", 0.0113, 0.2432, 0.4769], ["P", "8f", 0.1865, 0.0052, 0.1959], ["O", "8f", 0.0364, 0.2674, 0.9078], ["O", "8f", 0.0451, 0.3882, 0.4127], ["O", "8f", 0.0823, 0.1329, 0.1685], ["O", "8f", 0.125, 0.1245, 0.5528], ["O", "8f", 0.2196, 0.4078, 0.8284], ["O", "8f", 0.2263, 0.0705, 0.8542]], "relaxed_in": "r²SCAN", "starting_structure": "a measured one from the Crystallography Open Database"}, "ground_state": {"method": "r²SCAN", "program": "our DFT code", "energy_above_hull_meV_per_atom": 0, "magnetic_order": "antiferromagnetic", "kind_of_order_is_decided_in_this_method": false}, "notes_on_the_results": {"notes": ["The remaining notes are on the crystal's structure and ground state.", "The magnetic order is undecided, since the lowest states are too close to rank with confidence.", "The gap depends on the order: in r²SCAN and on the same k-points, another state, with a net moment of 0.5 μB per formula unit, has a gap that is 0.06 eV narrower.", "Without a U, the gap in r²SCAN of a compound with moments on an open d shell can be several times too narrow."]}, "run_times": {"this_property": ["Our DFT code, r²SCAN single point with Bader charges (36 atoms, 100 k-points, spin-polarised): 2.1 min on 16 vCPUs (AMD EPYC)."]}}